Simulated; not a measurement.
{"formula": "Ca2BiO4", "space_group": "Pbam", "property": "optical response and colour of a metal", "method": {"name": "r²SCAN", "program": "dft", "known_error": "In our tests on 21 metals, its reflectance near 633 nm missed the measured one by 4 percentage points in the median, but by 19 to 28 in copper, TiN and AuAl₂, and in an earlier test by 38 in VN."}, "notes": ["The spectrum is that of independent particles, without local fields or spin–orbit coupling. The free electrons' damping isn't calculated, but taken as 0.1 eV. The transitions between bands are smeared by 0.1 eV, and their lifetimes, which would smooth peaks and dips, are left out.", "A reflectance is a flat surface's at normal incidence, and the colour is that of its mirror reflection in daylight. They and ε are means over polarisations. The film is free-standing and has that mean ε, and the sunlight is AM1.5G. The sphere is far smaller than the wavelength, and a value for a range is a mean over photon energy.", "The lowest plasmon is taken as the first energy at which ε₁ rises through zero with an ε₂ under 2, or under 5 if that zero is sharp. The strongest peak of energy loss can lie far higher."], "caution": "The crystal's structure or ground state is in some doubt; see the notes after the results.", "structure": {"cell": {"a": 5.842, "b": 9.94, "c": 3.448}, "sites": [["Ca", "4g", 0.0688, 0.3187, 0], ["Bi", "2b", 0, 0, 0.5], ["O", "4g", 0.2413, 0.0442, 0], ["O", "4h", 0.1461, 0.7949, 0.5]], "relaxed_in": "r²SCAN", "starting_structure": "a calculated one from the Alexandria database"}, "values": {"unscreened_plasma_energy_of_free_electrons_eV": 1.88, "least_unscreened_plasma_energy_over_polarisations_eV": 1.41, "polarisation_of_plasmon_and_onset": "along c", "lowest_plasmon_eV": 1.1, "interband_onset_eV": 2.45, "width_of_clear_window_above_plasmon_eV": 1.35, "reflectance_percent": {"450 nm": 20, "550 nm": 16, "633 nm": 13, "650 nm": 13}, "permittivity_at_633_nm": {"ε1": 4.5, "ε2": 0.05}, "interband_ε2": {"0.5 eV": 0.01, "0.75 eV": 0.0, "1 eV": 0.0, "1.25 eV": 0.0, "1.5 eV": 0.0, "2 eV": 0.0, "3 eV": 3.3, "5 eV": 3.0}, "colour_CIELAB": {"L*": 47, "a*": -3, "b*": -8, "C*": 9}, "sunlight_absorbed_by_an_opaque_piece_percent": 82, "daylight_through_a_10_nm_film_percent": 91, "width_of_hyperbolic_range_eV": 0.38, "absorption_of_a_small_sphere_in_water_um2_per_um3": {"400 to 700 nm": 4.1, "700 to 1350 nm": 1.4}, "mean_interband_ε2_from_800_to_2500_nm": 0.0}, "ground_state": {"method": "r²SCAN", "program": "dft", "energy_above_hull_meV_per_atom": 42, "magnetic_order": "none"}, "notes_on_the_results": {"notes": ["The free electrons' plasma energy is 1.88 eV (1.7 along a, 1.4 along b and 2.4 along c). The plasmon is given for light polarised along c, where the crystal conducts best. With the transitions between bands, the lowest plasmon lies at 1.10 eV, where that polarisation's ε₁ rises through zero and ε₂, with the free electrons' part, is 0.42. By axis, the lowest plasmons are: 0.78 eV along a, 0.62 eV along b and 1.10 eV along c.", "Up to 8 eV, the mean ε₂ of the transitions between bands has local peaks of 3.5 at 3.0 eV, 4.4 at 5.8 eV and 6.4 at 7.6 eV. For light polarised along c, the ε₂ of the transitions between bands first reaches 1 at 2.45 eV. It stays under 1 from the plasmon up to 2.45 eV, which is a clear window of 1.35 eV.", "At 633 nm, depending on the polarisation, it reflects 13% along a, 16% along b and 10% along c, a contrast of 6 points.", "Between 0.5 and 5 eV, a small sphere of it in water absorbs with its most prominent peak at 0.84 eV, where its cross-section for each volume is 32 μm² per μm³ and ε is −3.5 + 0.95i for the polarisation that absorbs most. The sphere's plasmon needs ε₁ near −3.5 and a small ε₂.", "From 0.67 eV to 1.05 eV the crystal is hyperbolic: ε₁ is negative for one polarisation and positive for another, and in both larger in size than ε₂. The loss matters least at 0.77 eV, where ε is −0.12 + 0.63i along a, 1.7 + 0.43i along b and −5.0 + 1.2i along c. Its lower end is set by the positive ε₁, and just beyond it ε is 0.54 + 0.68i along b. Its upper end is set by the negative ε₁, and just beyond it ε is −0.41 + 0.48i along c.", "The remaining notes are on the crystal's structure and ground state.", "By the formula's charges, its Bi has a partly filled s shell, so in the real crystal those ions may split into two valences and open a gap. In our tests BaBiO₃, SrBiO₃ and BiO₂ were metals with one Bi site, but had gaps in lower forms with two."]}, "run_times": {"this_property": ["r²SCAN single point with independent-particle optics (14 atoms, 324 k-points, 82 empty bands): 65 min on 4 vCPUs (AMD EPYC)."]}}